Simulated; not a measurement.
{"formula": "Te", "space_group": "P3_121", "property": "a dopant's or impurity's charge states, levels and formation energy", "of": {"defect": "interstitial Li"}, "series": ["Guests between the atoms in Te (P3_121)", "Li between the atoms in different crystals"], "results": {"r²SCAN+rVV10": {"method": {"name": "r²SCAN+rVV10 supercell at one k-point, searched from several starting structures in PBEsol, corrected for its size, and set against HSE06's band edges, with the energies of the states that are stable or nearly so from a larger supercell of 117 atoms at four k-points", "program": "VASP 6.6.1 for the supercells and the alignment of the band edges, and our DFT code for the host's permittivities, gap in HSE06 and competing phases, with our own scripts for the search, the relaxations and the size correction", "known_error": "As it's run here, against 10 measured levels of interstitials (all in Si or Ge), this method was 0.08 eV off on average, or 7% of the gap (18% at worst), where guessing mid-gap is 27% off. Any that it didn't find in the gap (2) count as at its edge. That passed our mark. For impurities of all sorts it missed our pass mark in Ge, since it lacked over a fifth of the levels and it often mistook the change from one guest to another: 29 levels were 24% of the gap off on average, and mostly too high. The tests of the method as it's run here weren't blind: the calculation, and our rules for which values count, were refined after results on those cases had been seen, though nothing was fitted to them. Formation energies were checked only for 8 interstitial 3d metals in Si, and were 0.43 eV (16%) from measured ones on average, and mostly too low.", "formation_energies": "They are VASP's, all lowered by 0.01 eV, which is our DFT code's difference from it on single points at a charge of +1, each with its own elements. That is because VASP's PAW files here are lighter."}, "values": {"host_band_gap_in_HSE06_eV": 0.61, "stable_charges": [1, 0], "transition_levels": [{"charges": "+1/0", "rests_on": "a hydrogen-like model with r²SCAN's band mass", "above_valence_band_eV": 0.61, "below_conduction_band_eV": 0.0, "kind": "shallow donor"}], "formation_energy_with_fermi_level_at_valence_band_top_eV": {"+1": 0.42, "0": 1.03, "-1": 2.13}, "formation_energy_with_fermi_level_in_mid_gap_eV": 0.72, "growth_for_these_energies": {"favours_the_defect": "most", "chemical_potentials_from_elements_at_0_K_eV": {"Li": -1.77}, "in_equilibrium_with": ["solid Li₂Te from the Materials Project"]}}, "bader_charges": {"method": "Bader's partition of r²SCAN+rVV10's density in our DFT code, on VASP's structures and spins, in units of e. They are usually much smaller than formal charges.", "by_the_cell's_charge": {"+1": {"guest": 0.88, "nearest_neighbours": [{"element": "Te", "count": 8, "mean_charge": -0.11, "in_the_perfect_crystal": 0.0}]}}}, "second_code": {"method": "Our DFT code repeated the stable states in r²SCAN+rVV10 as single points on VASP's structures and spins, with its own PAW files and its own energies of the elements. It then searched each for a lower electronic state, with the spin free and the atoms held. The structures, the band edges, any change in a larger supercell and any hydrogen-like estimate are taken from the first calculation, so those aren't checked.", "formation_energy_from_the_elements_in_mid_gap": {"VASP_eV": -1.04, "dft_eV": -1.04, "difference_as_percent": -0.8}, "search_by_charge": {"+1": "It found no state more than 0.05 eV lower."}}}, "HSE06": {"method": {"name": "HSE06 supercell at one k-point, with the atoms relaxed from where r²SCAN+rVV10 left them after a search in PBEsol, and corrected for its size, with r²SCAN+rVV10's changes of energy in a larger supercell of 117 atoms at four k-points", "program": "Our DFT code, after the semilocal runs in VASP 6.6.1, with our own scripts for the search, the relaxations and the size correction", "known_error": "As it's run here, against 9 measured levels of interstitials (all in Si or Ge), this method was 0.13 eV off on average, or 12% of the gap (28% at worst), where guessing mid-gap is 26% off. Any that it didn't find in the gap (2) count as at its edge. That missed our pass mark, since it lacked over a fifth of the levels. It gave no value for 1 more. For impurities of all sorts it missed our pass mark in Ge, since it lacked over a fifth of the levels and it often mistook the change from one guest to another: 30 levels were 24% of the gap off on average, and mostly too high. The tests of the method as it's run here weren't blind: the calculation, and our rules for which values count, were refined after results on those cases had been seen, though nothing was fitted to them."}, "values": {"host_band_gap_eV": 0.61, "stable_charges": [1, 0], "transition_levels": [{"charges": "+1/0", "rests_on": "a hydrogen-like model with r²SCAN's band mass", "above_valence_band_eV": 0.61, "below_conduction_band_eV": 0.0, "kind": "shallow donor"}]}}, "DD-RSH-CAM": {"method": {"name": "DD-RSH-CAM supercell at one k-point, with the atoms relaxed from where r²SCAN+rVV10 left them after a search in PBEsol, and corrected for its size, with r²SCAN+rVV10's changes of energy in a larger supercell of 117 atoms at four k-points", "program": "Our DFT code, after the semilocal runs in VASP 6.6.1, with our own scripts for the search, the relaxations and the size correction", "known_error": "As it's run here, against 9 measured levels of interstitials (all in Si or Ge), this method was 0.23 eV off on average, or 20% of the gap (54% at worst), and mostly too high, where guessing mid-gap is 26% off. Any that it didn't find in the gap (2) count as at its edge. That missed our pass mark, since it lacked over a fifth of the levels. It gave no value for 1 more. For impurities of all sorts it missed our pass mark in Ge, since it lacked over a fifth of the levels and it often mistook the change from one guest to another: 30 levels were 23% of the gap off on average, and mostly too high. The tests of the method as it's run here weren't blind: the calculation, and our rules for which values count, were refined after results on those cases had been seen, though nothing was fitted to them."}, "values": {"host_band_gap_eV": 0.41, "stable_charges": [1, 0], "transition_levels": [{"charges": "+1/0", "rests_on": "a hydrogen-like model with r²SCAN's band mass", "above_valence_band_eV": 0.41, "below_conduction_band_eV": 0.0, "kind": "shallow donor"}]}}}, "agreement": "The functionals r²SCAN+rVV10, HSE06 and DD-RSH-CAM agree that this defect can turn positive (a donor level), and that it is stable at a charge of +1 and 0. A level counts here however deep it is, and needn't dope the crystal. The one level that can be compared is (+1/0): r²SCAN+rVV10, HSE06 and DD-RSH-CAM make it shallow by the same hydrogen-like model, and differ by under 1% of the gap. These results aren't independent: the hybrids start from r²SCAN+rVV10's structures and spins, or from each other's, and try no other charge, and r²SCAN+rVV10 takes HSE06's band edges.", "formation_energy_from_the_elements_in_mid_gap": {"about": "The guest comes from its element at 0 K, and any atom that it replaces returns to its own, so no compound limits their chemical potentials. The Fermi level is in the middle of HSE06's gap, and each method has its own lowest charge there. The elements have r²SCAN's structures and magnetic orders in each method, but for weak moments and moves worth under 0.05 eV, and any change that r²SCAN found in a larger supercell is added in each. Unless it's noted otherwise, the r²SCAN and rev-vdW-DF2 values are VASP's, shifted by our DFT code's difference from it on single points in r²SCAN. The HSE06 value comes from the same code and supercells as its levels, with no dispersion forces. The rev-vdW-DF2 value comes from single points in VASP on r²SCAN's structures and spins, at each charge within 0.5 eV of the lowest in r²SCAN. HSE06's and rev-vdW-DF2's formation energies haven't been checked against measurements.", "r²SCAN+rVV10": {"program": "VASP, shifted towards our DFT code", "charge": 1, "energy_eV": -1.04}, "HSE06": {"program": "our DFT code", "charge": 1, "energy_eV": -0.96, "by_charge_with_fermi_level_at_valence_band_top_eV": {"+1": -1.26}}, "rev-vdW-DF2": {"program": "VASP, shifted towards our DFT code", "charge": 1, "energy_eV": -0.99}, "agreement": {"on_the_sign": "they agree", "spread_eV": 0.08, "spread_as_percent_of_the_mean_size": 8}}, "explaining_quantities": {"about": "These are for the first supercell, and the charges that came out stable, except those whose energy is only an estimate. Each functional relaxes from the last one's structure, and stops once it's predicted to gain under 8 meV more (16 in r²SCAN, after its first step), so distances may be a few hundredths of an Å off its own minimum, or still the last one's. One k-point can split bonds that should be equal, by as much as 6% for a soft centre in a narrow gap, and so a splitting of that size doesn't show a real distortion. A guest's move off its site may be false too. Orbitals are Kohn–Sham ones at the supercell's one k-point, which misses the band edges, and count from that functional's own valence-band top with no correction for the cell's charge, so they aren't transition levels. The nearest atoms needn't all be bonded.", "host_band_edges_on_r²SCAN+rVV10's_structure_with_the_mean_potentials_aligned": {"r²SCAN+rVV10": {"valence_band_top_eV": 0.0, "conduction_band_bottom_eV": 0.29}, "HSE06": {"valence_band_top_eV": -0.22, "conduction_band_bottom_eV": 0.39}}, "host_static_permittivity_in_r²SCAN_principal_values": [36.9, 36.9, 52.2], "r²SCAN+rVV10": {"moments_and_shares": "within VASP's atomic spheres", "by_charge": {"+1": {"no_atom_moved_in_this_functional": true, "nearest_atoms_Å": {"Te": [2.81, 2.83, 2.84, 2.88, 2.89, 2.93, 3.27, 3.38]}, "largest_move_of_a_host_atom_Å": 0.22, "the_cell's_moment_μB": 0, "highest_filled_orbital": {"eV": -0.34, "percent_on_the_guest": 0}, "lowest_empty_orbital": {"eV": 0.62, "percent_on_the_guest": 0}}}}, "HSE06": {"moments_and_shares": "Hirshfeld's and Voronoi's, in our DFT code", "by_charge": {"+1": {"nearest_atoms_Å": {"Te": [2.79, 2.8, 2.82, 2.87, 2.88, 2.93, 3.27, 3.38]}, "largest_move_of_a_host_atom_Å": 0.21, "the_cell's_moment_μB": 0, "highest_filled_orbital": {"eV": -0.36, "percent_on_the_guest": 0}, "lowest_empty_orbital": {"eV": 1.09, "percent_on_the_guest": 1}}}}, "DD-RSH-CAM": {"moments_and_shares": "Hirshfeld's and Voronoi's, in our DFT code", "by_charge": {"+1": {"nearest_atoms_Å": {"Te": [2.79, 2.82, 2.82, 2.87, 2.88, 2.93, 3.27, 3.37]}, "largest_move_of_a_host_atom_Å": 0.21, "the_cell's_moment_μB": 0, "highest_filled_orbital": {"eV": -0.35, "percent_on_the_guest": 0}, "lowest_empty_orbital": {"eV": 0.8, "percent_on_the_guest": 1}}}}}, "structure": {"host": {"relaxed_in": "r²SCAN+rVV10", "relaxed_by": "our DFT code", "cell": {"a": 4.472, "c": 5.946}, "sites": [["Te", "3a", 0.2642, 0, "1/3"]], "starting_structure": "a measured one from the Crystallography Open Database"}, "defect_in_r²SCAN+rVV10": {"supercell_vectors_Å": [[-13.417, 0.0, 0.0], [-6.708, -11.619, 0.0], [-6.708, 3.873, 11.891]], "the_16_nearest_atoms_from_the_guest_by_charge_Å": {"+1": [["Te", -2.32, 1.38, -0.79], ["Te", 1.9, -1.69, 1.24], ["Te", -0.5, 2.5, 1.25], ["Te", 2.42, 1.33, -0.8], ["Te", 0.04, -2.78, -0.79], ["Te", 0.06, -0.67, -2.86], ["Te", 0.13, -0.65, 3.2], ["Te", -2.72, -1.59, 1.22], ["Te", 4.09, 2.36, 1.26], ["Te", -2.2, 3.42, -2.82], ["Te", 2.31, 3.41, -2.81], ["Te", 2.27, 3.36, 3.18], ["Te", -2.26, 3.38, 3.24], ["Te", 0.03, 5.17, -0.79], ["Te", -4.47, -2.64, -0.78], ["Te", -4.44, -0.53, -2.78]]}}}, "notes": {"on all the methods": ["Charges from +1 to −1 were calculated, in a supercell of 54 atoms whose images lie 13.4 Å apart. There, at one mean-value k-point, away from Γ, VASP relaxed 21 defect structures with PBEsol, and then, with r²SCAN+rVV10, the best at each charge that the defect held. A relaxation stops, often at its first step in the second functional, once it is predicted to gain under 4 meV more in the first or 8 meV in the second (16 after its first step), and that gain is counted. One that runs out of steps may have up to 50 meV left. The size correction (after Kumagai and Oba) uses a static permittivity of 37 to 52 by axis. Across a direct gap of only 0.37 eV that permittivity may be too large, and so the correction too small. It may also be unconverged. Of the structures in PBEsol, 16 began from random places, at charges of +1 and −1, and four of these came to no usable end. Where PBEsol left other forms near the best there, the lowest few were relaxed in r²SCAN+rVV10 too. That stage, with its finds carried to nearby charges, lowered the first supercell's own state by 0.07 eV at −1.", "Only its likeliest places and some random ones were calculated, so a lower one may have been missed.", "A guest that takes a host atom's site, and leaves that atom between the others, can count as this defect too, but the search often misses such forms. The values aren't compared with those of the two as separate defects, which may cost less.", "Only the nearest neighbours are listed, so longer bonds may be left out.", "Every value leaves out spin–orbit coupling, which in r²SCAN+rVV10 narrows the host's gap by 0.18 eV (56%).", "The host was relaxed with its symmetry kept. On a coarser k-mesh that both codes took, VASP's gap with the supercell's PAW files differs from our DFT code's in HSE06 by −0.056 eV (−9.1%), and in DD-RSH-CAM by −0.037 eV (−9.0%). The conduction-band bottom is set by our DFT code's gap, so depths below it from VASP's cells would change by as much against VASP's own.", "DD-RSH-CAM's share of exact exchange comes from the electronic permittivity in r²SCAN, and wasn't made self-consistent. Fitted to the screening in the random-phase approximation on r²SCAN's bands, its inverse range is 1.17 Å⁻¹.", "Spin–orbit coupling closes the host's gap in r²SCAN, or nearly does, and may invert its bands, so that gap's change may understate how far the edges move.", "The search can still miss a lower structure. In 91 settled defects of a random sample, twelve further random starting structures at each charge that they held lowered the least energy at some Fermi level by over 0.1 eV in 11, in r²SCAN's first supercell. The median of those falls was 0.4 eV (17% of the gap), and the largest 1.9 eV. Counting unstable charges too, 27 of 424 states fell by over 0.1 eV. This record's values include no such further random structures.", "At a charge of −1, the stage with random starts replaced the search's earlier state, for a gain of under 0.5 eV. That earlier state didn't go on to any larger supercell or hybrid, where it could be the lower. ", "To scale any error here, 0.1 eV is 16% of this crystal's gap in HSE06. The tests and other runs of ours that the methods' notes cite mostly used earlier builds of the programs."], "on r²SCAN+rVV10": ["Aligned by the mean electrostatic potential, HSE06's valence-band top lies 0.22 eV below r²SCAN+rVV10's, and its conduction-band bottom 0.10 eV above r²SCAN+rVV10's, whose gap is 0.29 eV with the supercell's settings. Unless it is said below, a deep level stays put while those edges move, so its depth changes by that edge's shift.", "With r²SCAN+rVV10, VASP also relaxed the states that are stable or nearly so in a larger supercell, of 117 atoms whose images lie 17.2 Å apart, and corrected them likewise. That changed their energies by +0.01 eV at +1 and +0.26 eV at −1. In that cell they and the perfect crystal were last relaxed with four k-points in place of one, which by itself changed their energies by up to 0.01 eV, except that a state with a trapped or a widely spread carrier kept one, and takes that change from a state without it. The results include those changes, while the structures are the first cell's. Any other charge takes the change of the nearest one that was repeated. Counting from the valence-band top, the first cell alone gave (+1/0) shallow, under 0.01 eV from the conduction-band bottom by a hydrogen-like model.", "The level (+1/0) is shallow: no deeper state of its electron was found by a search that began in PBEsol, and a hydrogen-like model with a calculated band mass of 0.11 free-electron masses binds it by under 0.01 eV. No negative state was found to be stable in the gap (though the crossing (+1/−1) lies only 0.24 eV inside the conduction band).", "At a charge of +1, it has 8 Te at 2.81 to 3.38 Å.", "At a charge of −1 it or the atoms near it can rearrange, but the best such structure that was found misses being stable by 0.49 eV where it comes nearest: it has 6 Te at 2.75 to 3.07 Å.", "From its element at 0 K, whatever else that would form, it costs 1.77 eV less.", "The chemical potentials rest on energies at 0 K in r²SCAN+rVV10, by our DFT code, of the elements, the host and any competing phases, each relaxed within its symmetry and searched for lower magnetic states in small cells. Those phases were picked from lists of known and predicted crystals by earlier calculations and learned potentials' estimates, so one may have been missed. Unmeasured cells that seem to be only the host with a little of the guest weren't counted."], "on HSE06": ["Our DFT code then relaxed the perfect cell and three of the defect's structures in HSE06, on the same lattice but without dispersion forces. The perfect cell's atoms moved by up to 0.03 Å, which gained 0.22 eV, and the defect's structures were given the same moves beforehand. The valence-band top and the gap of 0.61 eV are HSE06's by our DFT code for the crystal's own cell, whose atoms were relaxed likewise, but on a k-mesh and with its symmetry kept. That hardly changed the gap.", "At each structure's end our DFT code searched for a lower electronic state, with the net spin free. The atoms were held in that search, so it can miss a state that is lower only once they have moved. For the states that count it found none more than 0.03 eV lower.", "With r²SCAN+rVV10, VASP also relaxed the states that are stable or nearly so in a larger supercell, of 117 atoms whose images lie 17.2 Å apart, and corrected them likewise. That changed their energies by +0.01 eV at +1 and +0.26 eV at −1. In that cell they and the perfect crystal were last relaxed with four k-points in place of one, which by itself changed their energies by up to 0.01 eV, except that a state with a trapped or a widely spread carrier kept one, and takes that change from a state without it. HSE06 wasn't run in that cell, and its energies at those charges are given the same changes. Any other charge takes the change of the nearest one that was repeated.", "As the Fermi level rises through the gap, the defect's charge goes from +1 to 0. (+1/0) is shallow: no deeper state of its electron was found, and a hydrogen-like model with a calculated band mass of 0.11 free-electron masses binds it by under 0.01 eV. No negative state was found to be stable in the gap (though the crossing (+1/−1) lies only 0.25 eV inside the conduction band).", "Counting from the valence-band top, the study from r²SCAN+rVV10's energies, in the same gap, has (+1/0) shallow, under 0.01 eV from the conduction-band bottom by a hydrogen-like model.", "At a charge of +1, it has 8 Te at 2.79 to 3.38 Å.", "At a charge of −1 it can rearrange, but the best such structure that was found misses being stable by 0.49 eV where it comes nearest: it has 6 Te at 2.70 to 3.04 Å.", "The defect's own relaxation in HSE06 gained 0.02 eV at +1, 0.09 eV at 0 and 0.15 eV at −1.", "A shallow level's depth isn't the hybrid's own, since the model takes the mass and permittivity that the study in r²SCAN used."], "on DD-RSH-CAM": ["Our DFT code then relaxed the perfect cell and three of the defect's structures in DD-RSH-CAM, on the same lattice but without dispersion forces. The perfect cell's atoms moved by up to 0.01 Å, which gained 0.02 eV, and the defect's structures were given the same moves beforehand. The valence-band top and the gap of 0.41 eV are DD-RSH-CAM's by our DFT code for the crystal's own cell, whose atoms were relaxed likewise, but on a k-mesh and with its symmetry kept. That hardly changed the gap. DD-RSH-CAM's share of exact exchange falls from 100% at short range to 3% at long range, which is the inverse of the crystal's electronic permittivity, and is half way between at 0.4 Å.", "At each structure's end our DFT code searched for a lower electronic state, with the net spin free. The atoms were held in that search, so it can miss a state that is lower only once they have moved. For the states that count it found none more than 0.03 eV lower.", "With r²SCAN+rVV10, VASP also relaxed the states that are stable or nearly so in a larger supercell, of 117 atoms whose images lie 17.2 Å apart, and corrected them likewise. That changed their energies by +0.01 eV at +1 and +0.26 eV at −1. In that cell they and the perfect crystal were last relaxed with four k-points in place of one, which by itself changed their energies by up to 0.01 eV, except that a state with a trapped or a widely spread carrier kept one, and takes that change from a state without it. DD-RSH-CAM wasn't run in that cell, and its energies at those charges are given the same changes. Any other charge takes the change of the nearest one that was repeated.", "As the Fermi level rises through the gap, the defect's charge goes from +1 to 0. (+1/0) is shallow: no deeper state of its electron was found, and a hydrogen-like model with a calculated band mass of 0.11 free-electron masses binds it by under 0.01 eV. No negative state was found to be stable in the gap (though the crossing (+1/−1) lies only 0.24 eV inside the conduction band).", "Counting from the valence-band top, the study from r²SCAN+rVV10's energies, in HSE06's gap of 0.6 eV, has (+1/0) shallow, under 0.01 eV from the conduction-band bottom by a hydrogen-like model.", "At a charge of +1, it has 8 Te at 2.79 to 3.37 Å.", "At a charge of −1 it can rearrange, but the best such structure that was found misses being stable by 0.49 eV where it comes nearest: it has 6 Te at 2.72 to 3.01 Å.", "The defect's own relaxation in DD-RSH-CAM gained 0.01 eV at +1, 0.02 eV at 0 and 0.05 eV at −1.", "A shallow level's depth isn't the hybrid's own, since the model takes the mass and permittivity that the study in r²SCAN used."]}, "run_times": ["HSE06 single point, with a search for lower states, in our DFT code (54 atoms): 299 s on 8 vCPUs (AMD EPYC).", "HSE06 relaxation, with a search for lower states, in our DFT code, 5 runs (54 to 55 atoms): 204 to 2,327 s each on 8 vCPUs (AMD EPYC, Intel Xeon).", "HSE06 band edges of the host in our DFT code (3 atoms): 9 s on 16 vCPUs (AMD EPYC).", "HSE06 relaxation of the host's own cell in our DFT code (3 atoms): 12 s on 8 vCPUs (AMD EPYC).", "HSE06 band edges of the host in our DFT code (3 atoms): 63 s on 8 vCPUs (Intel Xeon).", "DD-RSH-CAM single point, with a search for lower states, in our DFT code (54 atoms): 284 s on 8 vCPUs (AMD EPYC).", "DD-RSH-CAM relaxation, with a search for lower states, in our DFT code, 4 runs (54 to 55 atoms): 227 to 1,306 s each on 8 vCPUs (AMD EPYC, Intel Xeon).", "DD-RSH-CAM band edges of the host in our DFT code (3 atoms): 8 s on 16 vCPUs (AMD EPYC).", "DD-RSH-CAM relaxation of the host's own cell in our DFT code (3 atoms): 31 s on 8 vCPUs (Intel Xeon).", "DD-RSH-CAM band edges of the host in our DFT code (3 atoms): 37 s on 8 vCPUs (AMD EPYC).", "HSE06 single point of a reference in our DFT code (1 atoms): 7 s on 8 vCPUs (AMD EPYC).", "r²SCAN+rVV10 single point, with a search for lower states, in our DFT code, 2 runs (54 to 55 atoms): 63 to 69 s each on 8 vCPUs (AMD EPYC, Intel Xeon).", "r²SCAN+rVV10 single point of a reference in our DFT code (1 atoms): 4 s on 8 vCPUs (Intel Xeon)."]}